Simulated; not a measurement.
{"formula": "La4Al5Br2", "space_group": "Cmmm", "property": "orbital make-up of the electronic states", "method": {"name": "r²SCAN, with Löwdin's projections of the states", "program": "our DFT code", "known_error": "In our tests on 61 crystals, our DFT code and VASP agreed within 0.05 eV on a centre and 1 point on a share nine times in ten, but another choice of orbitals often changes a share by 10 to 60% of itself, and typically moves a centre by 0.1 eV, or by 0.3 for an early metal's d and 0.7 for a metal's p."}, "notes": ["Our DFT code projects the states on free atoms' orbitals, made orthogonal by Löwdin's method, and our own script averages over energy, so counts and shares are approximate.", "A shell's centre is the mean energy of the middle 80% of its filled states, over all its element's atoms, and its marks are the means around their 10% and 90% points. Its count includes its share of the bonds, so a formally empty shell has one too.", "Energies are from the Fermi level, and states are counted down to −12 eV, or −17 for La 5d, Al 3p and Br 4p. A shell may have gaps between its marks, so its centre is a mean and needn't be a level. Weight in a distant band can pull a mark far out, and the centre too.", "Densities of states are of both spins, and are converged to about 5%, except beside narrow peaks and in dips. Those at the Fermi level are averaged over about 0.1 eV, so beside a steep edge they take in its tail.", "The rest of the states lies in shells that aren't named, such as most elements' outer s, or in no orbital, as between the atoms. Most metals' empty p shells aren't projected on, so their neighbours' counts and shares take in part of that weight.", "The d shell of La is wide enough to take in part of the neighbours' states, so its weight in the filled states and at the Fermi level can be too high.", "The f shell of La is empty in the free atom, so its count is mixed in from other states, and its weight in the filled states and at the Fermi level depends much on the projection.", "These states are calculated without spin–orbit coupling, which would split Br 4p."], "values": {"filled_shells": {"La 5d": {"electrons_per_atom": 2.1, "centre_eV": -1.91, "lower_mark_eV": -5.8, "upper_mark_eV": -0.2}, "La 4f": {"electrons_per_atom": 0.1, "centre_eV": -1.77, "lower_mark_eV": -5.2, "upper_mark_eV": -0.2}, "Al 3p": {"electrons_per_atom": 2.2, "centre_eV": -2.02, "lower_mark_eV": -5.4, "upper_mark_eV": -0.6}, "Br 4p": {"electrons_per_atom": 5.3, "centre_eV": -5.26, "lower_mark_eV": -5.8, "upper_mark_eV": -4.6}}, "states_at_the_fermi_level_per_eV_per_atom": 0.42, "mean_states_per_eV_per_atom_in_ranges_from_the_fermi_level": {"−1.5 to 0 eV": 0.65, "−0.3 to 0 eV": 0.5, "0 to 0.3 eV": 0.32, "0 to 1.5 eV": 0.55}, "shares_at_the_fermi_level_percent": {"La 5d": 66, "Al 3p": 22, "La 4f": 5, "Br 4p": 2, "the rest": 5}, "states_at_the_fermi_level_per_eV_per_atom_of_its_element": {"La 5d": 0.76, "La 4f": 0.058, "Al 3p": 0.2, "Br 4p": 0.035}}, "structure": {"cell": {"a": 16.288, "b": 17.314, "c": 4.366}, "sites": [["La", "4g", 0.2343, 0, 0], ["La", "4i", 0, 0.1352, 0], ["La", "8q", 0.1419, 0.3183, 0.5], ["Al", "4h", 0.0793, 0, 0.5], ["Al", "8p", 0.2138, 0.1844, 0], ["Al", "8q", 0.1517, 0.1323, 0.5], ["Br", "4h", 0.3767, 0, 0.5], ["Br", "4i", 0, 0.3266, 0]], "relaxed_in": "r²SCAN", "starting_structure": "a measured one from the Crystallography Open Database"}, "ground_state": {"method": "r²SCAN", "program": "our DFT code", "energy_above_hull_meV_per_atom": 0, "magnetic_order": "none"}, "notes_on_the_results": {"notes": ["Within 1.5 eV of the Fermi level the density of states, per eV and atom and averaged over about 0.1 eV, is highest (1.50) at the upper end of that range. Within 1.5 eV of the Fermi level it is lowest (0.27) at +0.50 eV."]}, "run_times": {"this_property": ["Our DFT code, r²SCAN single point with density of states (22 atoms, 72 k-points, 540-point k-mesh for the density of states): 75 s on 16 vCPUs (AMD EPYC)."]}}